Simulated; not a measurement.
{"formula": "WAl4", "space_group": "Cm", "property": "vacancy", "of": {"defect": "W vacancy", "site": ["W", "4b", 0.1609, 0.3634, 0.6634], "charge": 0}, "method": {"name": "r²SCAN supercell, relaxed in a fixed cell", "program": "dft", "known_error": "In 25 pure metals the vacancy's energy was 0.3 eV from the measured one on average and up to 1.1 eV off; no alloy or metallic compound was checked, and of magnetic compounds only two oxides, whose O vacancies were 0.3 and 0.9 eV too high."}, "notes": ["It is in a supercell of 60 atoms that repeats every 10.5 Å.", "In the compound the chemical potential of W is at most its element's, and wherever it is lower, the vacancy costs less by as much.", "An element's sites are numbered in the order in which the structure lists them.", "The values leave out spin–orbit coupling."], "values": {"formation_energy_with_its_atom_put_in_its_element_eV": 2.18, "the_same_with_no_atom_moved_eV": 2.49, "element_as": "bcc W (space group Im-3m)", "change_of_net_moment_muB": 0.0}, "structure": {"cell": {"a": 5.242, "b": 17.69, "c": 5.201, "beta": 99.76}, "sites": [["W", "2a", 0, 0, 0], ["W", "4b", 0.1609, 0.3634, 0.6634], ["Al", "2a", 0.4862, 0, 0.8404], ["Al", "2a", 0.8431, 0, 0.4791], ["Al", "4b", 0.1749, 0.1181, 0.7762], ["Al", "4b", 0.2986, 0.2341, 0.4129], ["Al", "4b", 0.3165, 0.3753, 0.1872], ["Al", "4b", 0.3359, 0.0769, 0.3029], ["Al", "4b", 0.4671, 0.2496, 0.9212]], "relaxed_in": "r²SCAN", "starting_structure": "a calculated one from the Materials Project"}, "ground_state": {"method": "r²SCAN", "program": "dft", "energy_above_hull_meV_per_atom": 34, "magnetic_order": "none"}, "notes_on_the_results": {"notes": ["Of the sites that DFT relaxed, the cheapest is W2.", "Relaxing moves the nearest atoms: 11 Al by between 0.13 Å inwards and 0.19 Å outwards.", "A learned potential (PET-OMat) gave DFT its first guesses, and found no other low minimum by pushing the atoms around this vacancy. Also relaxed: W1, 0.06 eV higher (its largest move is Al's 0.15 Å)."]}, "run_times": {"this_property": ["The learned potential PET-OMat, relaxations of a supercell with a vacancy (59 atoms, 2 defect positions): 30 s on 16 vCPUs (Intel Xeon).", "r²SCAN relaxation in a fixed cell, 3 runs (3×3×3 k-mesh): from 46 s to 59 s (both of those: 59 atoms, 6 steps) on 16 vCPUs (AMD EPYC), summing to 2.6 min.", "r²SCAN single point, 9 runs: from 22 s (59 atoms, 3×3×3 k-mesh) to 3.3 min (59 atoms, 168 k-points) on 16 vCPUs (AMD EPYC), summing to 12 min.", "r²SCAN single point (15 atoms, 108 k-points): 19 s on 4 vCPUs (AMD EPYC).", "Together these used 4.0 vCPU-hours.", "Its runs, timed or not, include those on the perfect crystal, but not any shared ones behind its element's energy."]}}